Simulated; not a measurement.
{"formula": "KPO3", "space_group": "P2_1/c", "property": "point defect", "of": {"defect": "interstitial K"}, "method": {"name": "r²SCAN supercell at one k-point, searched from several starting structures in PBEsol, relaxed in VASP, given its energies by single points in our DFT code, corrected for its size, and set against HSE06's band edges", "program": "VASP 6.6.1 for the supercells' structures, with our DFT code for their energies, our DFT code for the band edges and the permittivity, and pydefect 0.10.1 for the correction", "known_error": "This sort of defect wasn't checked systematically, but donors' levels deeper than 0.1 eV were 0.4 eV from measured ones on average, and anion vacancies' 0.6 eV; formation energies were 0.5 eV off for Schottky and Frenkel pairs, nearly all in halides, and a like calculation of neutral oxygen vacancies was 0.8 eV off. All those tests but the oxygen vacancies' had VASP's energies for the supercells, and not our DFT code's. The cells weren't relaxed again in our DFT code, which would usually change the energies only slightly."}, "notes": ["Charges from +1 to −1 were calculated, in a supercell of 120 atoms whose images lie 11.9 Å apart. There, at one mean-value k-point, away from Γ, VASP relaxed six defect structures with PBEsol, and then, with r²SCAN, the best at each charge that the defect held. A relaxation stops, often at its first step in the second functional, once it is predicted to gain under 4 meV more in the first or 8 meV in the second, and that gain is counted. One that runs out of steps may have up to 50 meV left. The size correction (after Kumagai and Oba) uses a static permittivity of 4.8 to 5.5 by axis.", "Only its likeliest places were calculated, so a lower one may have been missed. Only the nearest neighbours are listed, so longer bonds may be left out. HSE06 often makes so wide a gap too narrow, by a few tenths of an eV or, in the widest, by over 2 eV, so levels may lie further from one edge or both than is given, and one just inside the true gap may be missed. The edges' error also passes into the formation energies of charged states, and of those with a shallow or localised carrier.", "The remaining notes are on the crystal's structure and ground state.", "The gap in r²SCAN is typically 20 to 30% too narrow, by our tests."], "caution": "Some of these results are doubtful; see the notes after them.", "values": {"host_band_gap_eV": 7.04, "stable_charges": [1, 0], "further_charges_may_be_stable": true, "transition_levels": [{"charges": "+1/0", "above_valence_band_eV": null, "below_conduction_band_eV": null}], "formation_energy_with_fermi_level_at_valence_band_top_eV": {"+1": -2.69, "0": null}, "formation_energy_with_fermi_level_in_mid_gap_eV": 0.83, "growth_for_these_energies": {"favours_the_defect": "most", "chemical_potentials_from_elements_at_0_K_eV": {"K": -2.06}, "in_equilibrium_with": ["elemental P", "solid K₅P₃O₁₀ (structure by analogy)"]}, "opposite_growth": {"chemical_potentials_from_elements_at_0_K_eV": {"K": -4.15}, "in_equilibrium_with": ["O₂ gas at 1000 K and 1 bar", "solid K₂P₄O₁₁ from our own calculations"], "adds_to_formation_energy_eV": 2.09}, "unpaired_electrons": {"+1": 0, "0": 1}}, "structure": {"cell": {"a": 7.371, "b": 11.976, "c": 11.913, "beta": 114.96}, "sites": [["K", "4e", 0.0746, 0.1425, 0.4198], ["K", "4e", 0.2282, 0.082, 0.8784], ["K", "4e", 0.3056, 0.744, 0.9002], ["P", "4e", 0.2495, 0.171, 0.1769], ["P", "4e", 0.2825, 0.5715, 0.6541], ["P", "4e", 0.3914, 0.5549, 0.1638], ["O", "4e", 0.1037, 0.2379, 0.2045], ["O", "4e", 0.1526, 0.6617, 0.6644], ["O", "4e", 0.1614, 0.045, 0.1437], ["O", "4e", 0.2727, 0.5484, 0.0278], ["O", "4e", 0.2846, 0.5737, 0.2439], ["O", "4e", 0.3175, 0.2096, 0.0824], ["O", "4e", 0.36, 0.5768, 0.5576], ["O", "4e", 0.439, 0.1505, 0.3094], ["O", "4e", 0.4678, 0.5553, 0.79]], "relaxed_in": "r²SCAN", "starting_structure": "a measured one from the Crystallography Open Database"}, "ground_state": {"method": "r²SCAN", "program": "our DFT code", "energy_above_hull_meV_per_atom": 0, "magnetic_order": "none"}, "notes_on_the_results": {"notes": ["Aligned by the mean electrostatic potential, HSE06's valence-band top lies 0.84 eV below r²SCAN's, and its conduction-band bottom 0.29 eV above r²SCAN's, whose gap is 5.90 eV with the supercell's settings. Unless it is said below, a deep level stays put while those edges move, so its depth changes by that edge's shift.", "The formation energies and levels are from single points in our DFT code with r²SCAN, at the same k-point, on the structures that VASP relaxed: the perfect cell's and the defect's at a charge of +1, and also as the trapped electron distorts it. The elements' energies are our DFT code's too, as the chemical potentials are. The structures, the spins, the orbitals that decide which states count and the relaxation that follows a capture are VASP's. So are r²SCAN's own gap and band edges above.", "It isn't known whether the defect can turn negative.", "At a charge of +1, it has 5 O at 2.46 to 2.77 Å and 1 K at 2.96 Å. At a charge of 0 the defect has the localised electron. 31% of its orbital is on one P, with 61% in all on four O nearby. The P's 4 bonds to O, of 1.47 to 1.63 Å, lengthen by between 0.03 and 0.83 Å. The P moves 0.27 Å relative to those neighbours. A bond breaks between one O and one P, which part from 1.63 to 2.46 Å.", "From its element at 0 K, whatever else that would form, it costs 2.06 eV less.", "The following capture's numbers are only for information, and aren't settled, since the energy of one of its two charges isn't. At a charge of 0 the defect can capture a hole from the valence-band top, which frees 4.72 eV. The atoms then move, by 6.7 amu^½ Å in mass-weighted distance, and give 3.64 eV to phonons, so the emission peaks at 1.08 eV. Of that relaxation, 0.36 eV is the correction for the cell's size, mostly for the ions' polarisation beyond it. The motion and its forces are only those within the cell. By the forces that set off that motion, the phonons' mean energy is 42 meV, and so the Huang–Rhys factor is 86. That makes the band 0.92 eV wide at half its height in the cold, and 1.13 eV at 300 K. The two states' parabolas cross 0.08 eV up, which is the classical barrier to capture without light. Any error in HSE06's gap passes into these energies.", "At a charge of 0 the electron is loosely trapped. In our tests such ones came out up to 1.1 eV deeper than in HSE06, so that charge's energy and levels aren't settled.", "These numbers aren't settled, and are only for information. With the Fermi level at the valence-band top, the formation energy came out at 2.03 eV at a charge of 0. A localised carrier's energy is from an orbital of the distorted cell without it, and moves with its band edge from r²SCAN to HSE06. Counted from the valence-band top, the runs put the level (+1/0) at 4.72 eV.", "O₂ is taken as no richer than at 1000 K and 1 bar, and all else is at 0 K. With the Fermi level less than 2.69 eV above the valence-band top its energy is below zero, so it would form until it had pushed the Fermi level back.", "Another form of this crystal is 5 meV per atom lower, so this one may be unstable to a distortion that this supercell can't hold."]}, "run_times": {"this_property": ["Our DFT code, r²SCAN single point (60 atoms, 12 k-points): 10 s on 16 vCPUs (Intel Xeon).", "Our DFT code, HSE06 single point with band energies (60 atoms, 6 k-points, bands at 1 k-point): 5.4 min on 32 vCPUs (AMD EPYC).", "Our DFT code, r²SCAN single point with band energies (60 atoms, 24 k-points, bands at 4 k-points): 31 s on 16 vCPUs (Intel Xeon).", "Our DFT code, r²SCAN DFPT Γ-point phonons, permittivity and Born charges with their ground state (60 atoms, 12 k-points, further k-points of its own for the field's response): 4.8 min on 16 vCPUs (Intel Xeon).", "pydefect, finite-size charge corrections, 11 runs: 2 to 6 s each on 4 vCPUs (AMD EPYC), summing to 34 s.", "Our DFT code, r²SCAN single point, 3 runs (1 k-point): from 74 s (120 atoms) to 2.4 min (121 atoms, charged cell) on 4 vCPUs (Intel Xeon), summing to 5.3 min.", "Our DFT code, r²SCAN single point with band energies (60 atoms, 24 k-points, bands at 12 k-points): 3.4 min on 4 vCPUs (Intel Xeon).", "Its runs, timed or not, include those on the perfect crystal, and any on an element, but not those behind its hull of competing phases."]}}